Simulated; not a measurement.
{"formula": "La2NiO4", "space_group": "Cmce", "property": "magnetic ground state among collinear orders", "method": {"name": "r²SCAN+U (U = 2.4 eV on Ni)", "program": "dft", "known_error": "On oxides and halides with a U in our tests, it told rightly whether a magnet has a net moment or is an antiferromagnet in 158 of 184, missed measured ordered moments by 0.3 μB on average, and gave an order to 10 of 11 that really have none."}, "notes": ["The moments are spins alone, and a site's is that within a sphere whose radius is about 0.4 of its atom's shortest bond.", "A label such as O2 counts that element's sites, in the structure's order.", "In our tests on oxides of divalent Mn or Ni, the gap in r²SCAN with a U was mostly too narrow, by up to 1.8 eV."], "caution": "Some of these results are doubtful; see the notes after them.", "values": {"magnetic_order": "antiferromagnetic", "kind_of_order_is_decided_in_this_method": true, "net_moment_μB_per_formula_unit": 0.0, "site_moments_μB": {"Ni": [1.61, -1.61], "O2": [0.05, -0.05]}, "list_of_orders": [{"order": "spins opposed in all of the Ni–Ni pairs at 3.93 Å, none at 5.63 Å, all at 6.79 Å and none at 6.82 Å", "energy_meV_per_magnetic_atom": -117}, {"order": "the ground state's order (spins opposed in all of the Ni–Ni pairs at 3.93 Å, none at 5.63 Å, none at 6.79 Å and all at 6.82 Å)", "energy_meV_per_magnetic_atom": -117}, {"order": "spins opposed in half of the Ni–Ni pairs at 3.93 Å, none at 5.63 Å, half at 6.79 Å and half at 6.82 Å", "energy_meV_per_magnetic_atom": -63}, {"order": "spins opposed in half of the Ni–Ni pairs at 3.93 Å, all at 5.63 Å, half at 6.79 Å and half at 6.82 Å", "energy_meV_per_magnetic_atom": -63}, {"order": "parallel spins", "energy_meV_per_magnetic_atom": 0}]}, "structure": {"cell": {"a": 5.475, "b": 12.445, "c": 5.609}, "sites": [["La", "8f", 0, 0.1366, 0.4873], ["Ni", "4a", 0, 0, 0], ["O", "8e", 0.25, 0.4866, 0.25], ["O", "8f", 0, 0.1778, 0.0526]], "relaxed_in": "r²SCAN+U (U = 2.4 eV on Ni)", "starting_structure": "a measured one from the Crystallography Open Database"}, "measured": ["The measured magnetic order is antiferromagnetic (quoted by Sakurai and Takano, arXiv:2603.17657, 2026).", "The measured ordered moment of its Ni atoms is about 1.7 μB, by neutron diffraction (quoted by Lewandowski et al., arXiv:2607.19217, 2026).", "A real order can be non-collinear, or repeat over a longer distance than any of the few arrangements that are calculated.", "An ordered moment that is measured by neutrons includes the orbital part, and in an antiferromagnet is lowered by zero-point fluctuations of the spins, while a calculated one is the spin within a sphere."], "ground_state": {"method": "r²SCAN+U", "program": "dft", "energy_above_hull_meV_per_atom": 10}, "notes_on_the_results": {"notes": ["By their coarse meshes of k-points, the list's energies can be several meV off.", "Spins are opposed in all of the Ni–Ni pairs at 3.92 Å and in none at 5.48 Å. The spins form alternating (001) layers, 2.8 Å apart. The pairs that O bridges at over 140° are Ni–O–Ni at 3.92 Å (170°), all opposed.", "This is the lowest state found from nine collinear starts. The list's distances and energies, per Ni, are from rougher runs with fewer k-points, on the structure relaxed from parallel spins. With the two compared states relaxed and with the full k-points, this state lies 120 meV per Ni below parallel spins. The order that is lowest in the list has no final run to set against this one, so the pattern of the opposed spins is in doubt. The list leaves out further states, from −63 up."]}}